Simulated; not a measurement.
{"formula": "Sc3ZrP3", "space_group": "P2_13", "property": "orbital make-up of the electronic states", "method": {"name": "r²SCAN, with Löwdin's projections of the states", "program": "our DFT code", "known_error": "In our tests on 61 crystals, our DFT code and VASP agreed within 0.05 eV on a centre and 1 point on a share nine times in ten, but another choice of orbitals often changes a share by 10 to 60% of itself, and typically moves a centre by 0.1 eV, or by 0.3 for an early metal's d and 0.7 for a metal's p."}, "notes": ["Our DFT code projects the states on free atoms' orbitals, made orthogonal by Löwdin's method, and our own script averages over energy, so counts and shares are approximate.", "A shell's centre is the mean energy of the middle 80% of its filled states, over all its element's atoms, and its marks are the means around their 10% and 90% points. Its count includes its share of the bonds, so a formally empty shell has one too.", "Energies are from the Fermi level, and states are counted down to −17 eV. A shell may have gaps between its marks, so its centre is a mean and needn't be a level. Weight in a distant band can pull a mark far out, and the centre too.", "Densities of states are of both spins, and are converged to about 5%, except beside narrow peaks and in dips. Those at the Fermi level are averaged over about 0.1 eV, so beside a steep edge they take in its tail.", "The rest of the states lies in shells that aren't named, such as most elements' outer s, or in no orbital, as between the atoms. Most metals' empty p shells aren't projected on, so their neighbours' counts and shares take in part of that weight.", "The d shell of Sc is wide enough to take in part of the neighbours' states, so its weight in the filled states and at the Fermi level can be too high."], "values": {"filled_shells": {"Sc 3d": {"electrons_per_atom": 2.0, "centre_eV": -2.38, "lower_mark_eV": null, "upper_mark_eV": -0.2}, "Zr 4d": {"electrons_per_atom": 3.2, "centre_eV": -2.48, "lower_mark_eV": null, "upper_mark_eV": -0.2}, "P 3p": {"electrons_per_atom": 3.9, "centre_eV": -3.65, "lower_mark_eV": -5.2, "upper_mark_eV": -2.4}}, "states_at_the_fermi_level_per_eV_per_atom": 0.72, "mean_states_per_eV_per_atom_in_ranges_from_the_fermi_level": {"−1.5 to 0 eV": 0.38, "−0.3 to 0 eV": 0.8, "0 to 0.3 eV": 0.66, "0 to 1.5 eV": 0.58}, "shares_at_the_fermi_level_percent": {"Sc 3d": 56, "Zr 4d": 27, "P 3p": 8, "the rest": 9}, "states_at_the_fermi_level_per_eV_per_atom_of_its_element": {"Sc 3d": 0.93, "Zr 4d": 1.35, "P 3p": 0.14}}, "structure": {"cell": {"a": 7.929}, "sites": [["Sc", "4a", 0.0653, 0.0653, 0.0653], ["Sc", "4a", 0.5669, 0.5669, 0.5669], ["Sc", "4a", 0.8147, 0.8147, 0.8147], ["Zr", "4a", 0.3194, 0.3194, 0.3194], ["P", "12b", 0.0007, 0.2494, 0.3765]], "relaxed_in": "r²SCAN", "starting_structure": "a calculated one from the Alexandria database"}, "ground_state": {"method": "r²SCAN", "program": "our DFT code", "energy_above_hull_meV_per_atom": 57, "magnetic_order": "none"}, "notes_on_the_results": {"notes": ["Part of Sc 3d lies far down, among the s bands, which pull its lower mark down to −7.2 eV, so that isn't given as a value.", "Part of Zr 4d lies far down, among the s bands, which pull its lower mark down to −7.4 eV, so that isn't given as a value.", "Within 1.5 eV of the Fermi level the density of states, per eV and atom and averaged over about 0.1 eV, is highest (1.10) at −0.40 eV. It stays above half of that from −0.58 to +0.28 eV. Unaveraged, it is under 0.002, as in a gap or a very light band, from about −1.16 to −0.71 eV."]}, "run_times": {"this_property": ["Our DFT code, r²SCAN single point with density of states (28 atoms, 5×5×5 k-mesh, 9×9×9 k-mesh for the density of states): 70 s on 16 vCPUs (AMD EPYC)."]}}